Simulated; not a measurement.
{"formula": "Mg7InSn2", "space_group": "I4/mmm", "property": "Bader charges", "method": {"name": "r²SCAN, with Bader's analysis of the density", "program": "our DFT code", "known_error": "In our tests on over 100 crystals, our DFT code's and VASP's mean charges of an element differed by 0.01 e in the median, and by about 0.3 e at most, in perchlorates, where our DFT code's match a calculation with all the electrons."}, "notes": ["Sites are numbered by element in the order of the structure's list, and are given only where an element's atoms differ by 0.05 e or more.", "A Bader charge is not an oxidation state: in a salt it's usually smaller, and in an alloy it also counts how the atoms share the space.", "Our own script averages the atoms' charges, and gives any maximum of the density on a bond between two like atoms of a non-metal or metalloid to those atoms.", "Electrons between the atoms, as in an electride, count as an atom's unless the density has a maximum there.", "The values leave out spin–orbit coupling."], "structure": {"cell": {"a": 4.804, "c": 21.112}, "sites": [["Mg", "2a", 0, 0, 0], ["Mg", "4d", 0, 0.5, 0.25], ["Mg", "8g", 0, 0.5, 0.0891], ["In", "2b", 0, 0, 0.5], ["Sn", "4e", 0, 0, 0.17]], "relaxed_in": "r²SCAN", "starting_structure": "a calculated one from the Alexandria database"}, "values": {"mean_charges_e": {"Mg": 1.37, "In": -3.45, "Sn": -3.08}, "charges_of_unlike_sites_e": {"Mg1": 0.85, "Mg2": 1.49, "Mg3": 1.45}, "mean_basin_volumes_Å3": {"Mg": 9.2, "In": 58.6, "Sn": 60.3}}, "ground_state": {"method": "r²SCAN", "program": "our DFT code", "energy_above_hull_meV_per_atom": 48, "magnetic_order": "none"}, "run_times": {"this_property": ["Our DFT code, r²SCAN single point with Bader charges (10 atoms, 400 k-points): 15 s on 4 vCPUs (AMD EPYC)."]}}